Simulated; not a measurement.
{"formula": "Tl3Bi2SbSe6", "space_group": "C2/m", "property": "refractive index and optical absorption", "method": {"name": "r²SCAN with spin–orbit coupling, by independent particles, without excitons, local fields or phonons", "program": "dft"}, "notes": ["Optical spectrum by independent particles, in the DFT code with r²SCAN and spin–orbit coupling, on the structure that r²SCAN+rVV10 relaxed, without excitons, local fields or phonons. Each transition is smeared by 0.1 eV, which limits how well an onset is placed.", "The remaining notes are on the crystal's structure and ground state.", "The ground state's two gaps alone don't show whether spin–orbit coupling has inverted the bands.", "Without spin–orbit coupling, the gap in r²SCAN+rVV10 of a compound of Pb, Bi or Po can be far wider than the real one, as it is in PbTe and Bi₂Te₃."], "caution": "Some of these results are doubtful; see the notes after them.", "structure": {"cell": {"a": 7.31, "b": 12.656, "c": 7.915, "beta": 107.92}, "sites": [["Tl", "2a", 0, 0, 0], ["Tl", "4g", 0, 0.3308, 0], ["Bi", "4h", 0, 0.1664, 0.5], ["Sb", "2d", 0, 0.5, 0.5], ["Se", "4i", 0.2456, 0, 0.7187], ["Se", "8j", 0.2358, 0.3362, 0.7164]], "relaxed_in": "r²SCAN+rVV10", "starting_structure": "a calculated one from the Alexandria database"}, "values": {"refractive_index_at_589_nm": null, "onset_of_direct_absorption_at_1_per_μm_eV": null}, "ground_state": {"method": "r²SCAN+rVV10", "program": "dft", "energy_above_hull_meV_per_atom": 2, "magnetic_order": "none"}, "notes_on_the_results": {"notes": ["Since the spectrum couldn't be moved to HSE06's gap, none of the figures in these notes is given as a value.", "The coupling has inverted r²SCAN's bands, as their symmetry shows, so the gap has closed and opened again. A shift would move such a gap the wrong way. So the spectrum isn't moved to HSE06's gap. r²SCAN's least direct gap is 0.21 eV with the coupling and 0.19 without, and its band gap 0.19 and 0.19.", "Averaged over polarisations, absorption reaches 1 per μm (10⁴ cm⁻¹) at 0.21 eV, which is 0.01 eV above the band gap of 0.19 eV, and 10 per μm at 1.03 eV. At 589 nm (2.10 eV) it is 55 per μm.", "Up to 7 eV, the mean ε₂, smoothed by 0.1 eV, has a peak of 30 at 2.5 eV.", "With the ions held, the mean permittivity is 29.19 in the static limit, for a long-wave index of 5.40 and a birefringence of 0.162. At 589 nm the mean refractive index is 5.16 (5.07 perpendicular to the bc plane, 5.18 along c and 5.22 along b), with a birefringence of 0.157. That photon's energy lies above the direct gap, so the index there is the real part of a complex one, and can change fast with the wavelength. The mean index doesn't rise from 656 nm to 486, where it is 5.20 and 4.29, so it has no Abbe number.", "Sunlight (AM1.5G) offers 69.0 mA/cm² above the band gap of 0.19 eV, of which a film 500 nm thick on a mirror, with no reflection at its front, absorbs 68.4. With only the radiative loss of a perfect absorber with that gap, the film's efficiency would be 1.3%.", "Without the coupling, by the same functional and shift, absorption would reach 1 per μm at 0.62 eV, which is 0.43 eV above its band gap of 0.19 eV; at 589 nm the absorption would be 34 per μm and the index 5.42; the film's efficiency would be 0.9%."], "on_the_method": {"known_error": "Our tests don't cover a spectrum that fails its checks."}}, "run_times": {"this_property": ["r²SCAN single point, 2 runs (12 atoms): 12 s (30 k-points) and 29 s (5×5×5 k-mesh) on 4 vCPUs (Intel Xeon).", "r²SCAN single point with band energies (12 atoms, 84 k-points, bands at 135 k-points): 30 s on 16 vCPUs (Intel Xeon).", "r²SCAN single point with band energies, 2 runs (12 atoms, 84 k-points): 19 s (bands at 5 k-points) and 33 s (bands at 20 k-points) on 4 vCPUs (Intel Xeon).", "HSE06 single point with band energies, 3 runs (12 atoms, 45 k-points): from 21 s (bands at 3 k-points) to 1.9 min (bands at 5 k-points) on 16 vCPUs, summing to 3.3 min.", "r²SCAN+SOC single point with band energies (12 atoms, 45 k-points, with a search for the band edges over many further k-points): 32 s on 16 vCPUs (Intel Xeon).", "r²SCAN+SOC ground state and band symmetries (12 atoms, 4×4×4 k-mesh): 99 s on 16 vCPUs (Intel Xeon).", "r²SCAN+SOC single point with independent-particle optics (12 atoms, 100 k-points, 800-point k-mesh for the optics, 304 bands): 15 min on 16 vCPUs (Intel Xeon).", "r²SCAN single point with independent-particle optics (12 atoms, 100 k-points, 800-point k-mesh for the optics, 152 bands): 62 s on 16 vCPUs (Intel Xeon).", "r²SCAN single point with independent-particle optics (12 atoms, 100 k-points, 152 bands, k·p interpolation between the k-points): 3.5 min on 4 vCPUs (Intel Xeon).", "Together these used 6.2 vCPU-hours."]}}